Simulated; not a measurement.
{"formula": "LaAuSb2", "space_group": "P4/nmm", "property": "sound speeds, the Debye temperature, and rough estimates of the thermal conductivity", "method": {"name": "Christoffel's equation for sound, starting from the crystal as relaxed in AM05", "program": "VASP 6.6.1", "run_in": "AM05", "by_quantity": ["Debye temperature, longitudinal speed of sound, transverse speed of sound: AM05, from the elastic constants"], "in_general": "The elastic constants, from strained cells in the ground state's own method, give the speeds and the Debye temperature. Cahill's model gives the conductivity of a glass, and Slack's formula a rough one for the crystal, with no scattering calculated and the anharmonicity guessed from Poisson's ratio. In our test on 51 measured crystals, with r²SCAN's elastic constants, Slack's was typically off by a factor of 2.6, either way. The ground state's own program gives the stresses. Our own scripts fit the elastic constants to them, and apply the published formulas."}, "values": {"longitudinal_sound_speed_of_a_polycrystal_in_km/s": 3.51, "shear_sound_speed_of_a_polycrystal_in_km/s": 1.87, "Debye_mean_of_the_sound_speeds_in_km/s": 2.07, "highest_sound_speed_in_any_direction_in_km/s": 3.76, "lowest_sound_speed_in_any_direction_in_km/s": 1.6, "acoustic_impedance_of_a_polycrystal_in_MRayl": 33.4, "Debye_temperature_from_the_elastic_constants_in_K": 210, "least_lattice_thermal_conductivity_at_300_K_by_Cahill's_model_in_W/(m_K)": 0.45, "lattice_thermal_conductivity_at_300_K_by_Slack's_formula_in_W/(m_K)": null}, "structure": {"origin_choice": 2, "cell": {"a": 4.421, "c": 10.344}, "sites": [["La", "2c", 0.25, 0.25, 0.2519], ["Au", "2a", 0.75, 0.25, 0], ["Sb", "2b", 0.75, 0.25, 0.5], ["Sb", "2c", 0.25, 0.25, 0.828]], "relaxed_in": "AM05", "starting_structure": "a measured one from the Crystallography Open Database"}, "notes_on_the_results": {"notes": ["Sound, from the elastic constants by VASP's AM05: in a polycrystal 3.51 km/s lengthwise and 1.87 in shear, from a bulk modulus of 72.7 GPa, a shear modulus of 33.2 GPa and a density of 9.52 g/cm³. Its acoustic impedance is 33.4 MRayl.", "The three waves' speeds in km/s are 3.58, 2.23 and 1.88 along a; 3.08, 1.88 and 1.88 along c. Over all directions they range from 1.60 to 3.76.", "Debye temperature: 210 K, from a mean speed of 2.07 km/s, which is over the single crystal's directions and weights the slowest waves most.", "Cahill's model gives 0.45 W/(m K) at 300 K for the conductivity that its lattice would have as a glass, which is roughly the least that it could have.", "In AM05 it is a metal, whose electrons carry and scatter heat, so Slack's estimate is left out."]}, "run_times": {"this_calculation": ["The learned potential PET-OMat, finite-difference Hessian to precondition DFT's relaxation, 4 runs (8 atoms): 10 s each on 4 vCPUs (AMD EPYC), summing to 40 s.", "VASP, AM05 relaxation in a fixed cell for the elastic constants, 4 runs (8 atoms, 1,575 k-points): from 18 min (3 steps) to 2.0 h (5 steps) on 16 vCPUs (AMD EPYC), summing to 4.2 h.", "Together these used 67 vCPU-hours."]}}